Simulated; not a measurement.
{"formula": "KNiCl3", "space_group": "P6_3cm", "property": "magnetic ordering temperature, exchange couplings and magnons", "method": {"name": "r²SCAN+U (U = 2.4 eV on Ni) fit to collinear orders' energies, with a classical Monte Carlo", "program": "The DFT code and UppASD 6.0.2", "known_error": "On oxides and fluorides with a U it was mostly too low, and came within a quarter of the measured ordering temperature for 7 of 9 in our first test but only 1 of 11 in a second, where it gave 0.1 to 2 times the measured one, and it was far too high for a ferromagnetic iodide."}, "notes": ["These values belong to the calculated collinear order, which may well not be the real one, and another order would have others.", "The couplings are from the energies of collinear orders, with the relaxed crystal held. 15 runs were made, in cells of up to 60 atoms. The k-meshes have 8 to 16 points.", "The Curie–Weiss temperature is much rougher than an ordering temperature, and can have the wrong sign where couplings compete.", "A coupling's neighbours are the number of such pairs that an atom of its first site has, on average.", "With the same couplings, quantum spins S would have mean-field and Curie–Weiss temperatures (S + 1)/S times as large as these classical ones.", "With a U the couplings and magnons may still be too strong. Classical spins order too low, which can hide that in the temperature.", "An element's sites are numbered as they come in the structure.", "The remaining notes are on the crystal's structure and ground state.", "In our tests on five chlorides and bromides, the gap in r²SCAN with a U was up to 1.5 eV too narrow.", "r²SCAN+U can choose the wrong magnetic order, or give one to a crystal that really has none."], "caution": "Some of these results are doubtful; see the notes after them.", "structure": {"cell": {"a": 11.813, "c": 5.988}, "sites": [["K", "6c", 0.3355, 0, 0], ["Ni", "2a", 0, 0, 0.1587], ["Ni", "4b", "1/3", "2/3", 0.3157], ["Cl", "6c", 0.1604, 0, 0.4058], ["Cl", "12d", 0.1737, 0.5056, 0.5677]], "relaxed_in": "r²SCAN+U (U = 2.4 eV on Ni)", "starting_structure": "a measured one from the Crystallography Open Database"}, "values": {"neel_temperature_K": 8.5, "mean_field_temperature_K": 15, "curie_weiss_temperature_K": -17, "model_keeps_the_order": true, "magnon_bandwidth_meV": null, "mean_spins_with_what_they_induce_μB": {"Ni1": 2.0, "Ni2": 2.0}, "chief_couplings": [{"pair": "Ni1–Ni1", "distance_Å": 2.99, "neighbours": 2, "spins": "opposed", "J_meV": -0.93}, {"pair": "Ni1–Ni1", "distance_Å": 5.99, "neighbours": 2, "spins": "parallel", "J_meV": 0.06}, {"pair": "Ni2–Ni2", "distance_Å": 2.99, "neighbours": 2, "spins": "opposed", "J_meV": -1.28}, {"pair": "Ni2–Ni2", "distance_Å": 5.99, "neighbours": 2, "spins": "parallel", "J_meV": 0.07}, {"pair": "Ni2–Ni2", "distance_Å": 6.82, "neighbours": 3, "spins": "opposed", "J_meV": -0.4}, {"pair": "Ni2–Ni2", "distance_Å": 7.45, "neighbours": 6, "spins": "parallel", "J_meV": -0.02}, {"pair": "Ni1–Ni2", "distance_Å": 6.88, "neighbours": 6, "spins": "half opposed", "J_meV": -0.19}, {"pair": "Ni1–Ni2", "distance_Å": 7.12, "neighbours": 6, "spins": "half opposed", "J_meV": -0.16}]}, "measured": ["The measured magnetic order is antiferromagnetic, in a hexagonal phase that differs little from this one, by magnetisation and electron spin resonance (quoted by Collins and Petrenko, arXiv:cond-mat/9706153, 1997).", "A real order can be non-collinear, or repeat over a longer distance than any of the few arrangements that are calculated."], "ground_state": {"method": "r²SCAN+U", "program": "dft", "energy_above_hull_meV_per_atom": 0, "magnetic_order": "antiferromagnetic"}, "notes_on_the_results": {"notes": ["They are fitted to E = −Σ J e·e over pairs of unit vectors, so a positive J favours parallel spins. There are 8 couplings, out to 7.4 Å, which take in those of longer bonds. The fit misses the energies by 0.00 meV per spin, where those energies span 3.8 meV per spin.", "All of one atom's couplings add up to: Ni1 +1.99, Ni2 +3.78 meV. In such a sum each counts as positive where it favours this order. In the model, parallel spins lie 3.8 meV per spin above this order, with the structure held.", "This order isn't quite stable in the model, but cooling it in UppASD finds nothing that is lower by a thousandth of its energy.", "Since this order isn't stable in the model, it has no magnons.", "The remaining notes are on the crystal's structure and ground state.", "In rougher runs, whose k-points may differ, another magnetic order lies only 2.3 meV per Ni above the one that is given, and has a gap in r²SCAN+U that is about 0.3 eV narrower."]}, "run_times": {"this_property": ["r²SCAN+U single point, 7 runs (spin-polarised): from 14 s (30 atoms, 16 k-points) to 25 s (60 atoms, 2×2×2 k-mesh) on 16 vCPUs (AMD EPYC), summing to 2.4 min.", "r²SCAN+U single point, 8 runs (30 atoms, 16 k-points, spin-polarised): 25 to 55 s each on 4 vCPUs (AMD EPYC), summing to 5.8 min.", "UppASD, classical Heisenberg Monte Carlo temperature scan with the model's ground state (6 spins and 54 couplings per cell, supercells of some thousands of spins): 22 s on 16 vCPUs (AMD EPYC).", "Together these used 67 vCPU-minutes."]}}